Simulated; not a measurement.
{"formula": "Cs2Ag2NpTe4", "space_group": "C2/m", "property": "band gap", "method": {"name": "HSE06, without phonons or spin–orbit coupling", "program": "dft", "known_error": "We have no test on such magnets, and in our tests on four magnetic dioxides of actinides HSE06 missed the measured gap by 0.3 eV on average."}, "notes": ["Whether the gap is direct is judged in the zone of the magnetic cell, which is twice as large as the crystal's primitive cell and folds its bands.", "Spin–orbit coupling, which is left out, splits a partly filled f shell, and may change this gap markedly.", "The remaining notes are on the crystal's structure and ground state.", "A partly filled 5f shell has several states in r²SCAN, and a calculation can end in one that is up to 0.1 eV per atom above the lowest, with another gap and another ranking of the magnetic orders.", "The ground state's moments on neptunium are the spins alone, without the orbital moments that spin–orbit coupling brings. The real moments on neptunium, and their order, may be quite different, or they may vanish.", "r²SCAN+rVV10 can choose the wrong magnetic order, or give one to a crystal that really has none."], "caution": "The crystal's structure or ground state is in some doubt; see the notes after the results.", "values": {"band_gap_eV": 0.7, "gap_type": "indirect", "least_direct_gap_eV": 0.91, "band_gap_with_spin_orbit_eV": null}, "structure": {"cell": {"a": 16.447, "b": 4.526, "c": 8.935, "beta": 108.75}, "sites": [["Cs", "4i", 0.1341, 0, 0.5678], ["Ag", "4i", 0.3165, 0, 0.0158], ["Np", "2a", 0, 0, 0], ["Te", "4i", 0.1921, 0, 0.1813], ["Te", "4i", 0.4852, 0, 0.2277]], "relaxed_in": "r²SCAN+rVV10", "starting_structure": "a calculated one from the Alexandria database"}, "ground_state": {"method": "r²SCAN+rVV10", "program": "dft", "energy_above_hull_meV_per_atom": 0, "band_gap_eV": 0.4, "band_gap_with_spin_orbit_eV": 0.36, "magnetic_order": "antiferromagnetic"}, "notes_on_the_results": {"notes": ["HSE06 with spin–orbit coupling isn't set up here for magnets. The change that the coupling makes in r²SCAN+rVV10 would leave a gap of 0.66 eV, but what it does to this partly filled shell there needn't hold in HSE06.", "The remaining notes are on the crystal's structure and ground state.", "The ground state's band edges weren't searched for again with spin–orbit coupling, so its gap with that may be too wide."]}, "run_times": {"this_property": ["HSE06 single point with band energies, 2 runs (18 atoms, 12 k-points, bands at 7 k-points, spin-polarised): 10 to 61 min each on 32 vCPUs.", "PBEsol+U single point, 2 runs (18 atoms, 8 k-points, spin-polarised): 16 s to 15 min each on 4 vCPUs.", "PBEsol+U search for the lowest filling of the orbitals (18 atoms, 8 k-points, spin-polarised, light settings): 3.6 min on 4 vCPUs (AMD EPYC).", "Together these used 39 vCPU-hours."]}}